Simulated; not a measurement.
{"formula": "H4B2O4", "space_group": "P2_1/c", "property": "band gap", "method": {"name": "HSE06, without phonons or spin–orbit coupling, but for the values that name the coupling", "program": "dft", "known_error": "In our tests on crystals of molecules or rare-gas atoms, HSE06's gap was 2 to 4.6 eV narrower than our G₀W₀'s and 3.8 narrower than one measured band gap, though 0.3 above one edge of absorption."}, "notes": ["HSE06's band edges were sought on its k-mesh, at points where the ground state's bands lie at or near their edges, and where its own levels pointed to a narrower gap. So a place that symmetry doesn't fix is usually taken from those bands, and is only rough.", "Coordinates of k are in the reciprocal axes of the conventional cell."], "caution": "The crystal's structure or ground state is in some doubt; see the notes after the results.", "structure": {"cell": {"a": 7.065, "b": 7.616, "c": 6.786, "beta": 113.33}, "sites": [["H", "4e", 0.0671, 0.2006, 0.0598], ["H", "4e", 0.2038, 0.5655, 0.6979], ["H", "4e", 0.3318, 0.6195, 0.3494], ["H", "4e", 0.3795, 0.1602, 0.8818], ["B", "4e", 0.0787, 0.5767, 0.0863], ["B", "4e", 0.4249, 0.0823, 0.4221], ["O", "4e", 0.0525, 0.7453, 0.5624], ["O", "4e", 0.2474, 0.0556, 0.2429], ["O", "4e", 0.2478, 0.5224, 0.2607], ["O", "4e", 0.4785, 0.2465, 0.9762]], "relaxed_in": "r²SCAN+rVV10", "starting_structure": "a measured one from the Crystallography Open Database"}, "values": {"band_gap_eV": 6.31, "gap_type": "indirect, but nearly direct", "valence_top_at": "near k = (0.17, 0, −0.38)", "conduction_bottom_at": "Γ", "least_direct_gap_eV": 6.32, "least_direct_gap_at": "Γ", "band_gap_with_spin_orbit_eV": 6.31}, "ground_state": {"method": "r²SCAN+rVV10", "program": "dft", "energy_above_hull_meV_per_atom": 187, "band_gap_eV": 5.17, "magnetic_order": "none"}, "notes_on_the_results": {"notes": ["Spin–orbit coupling doesn't change the gap in r²SCAN on this structure, and so is taken not to change HSE06's.", "The remaining notes are on the crystal's structure and ground state.", "Its volume ends 7% smaller than in the measured structure from which it began. The calculation leaves out thermal and zero-point expansion.", "Learned potentials relaxed some other structures of this formula and put them higher, and DFT didn't calculate them, so one may still be lower."]}, "run_times": {"this_property": ["HSE06 single point with band energies (40 atoms, 20 k-points, bands at 7 k-points): 15 s on 16 vCPUs (AMD EPYC).", "r²SCAN single point (40 atoms, 36 k-points): 15 s on 4 vCPUs (Intel Xeon).", "r²SCAN single point (40 atoms, 120 k-points): 9 s on 16 vCPUs (AMD EPYC).", "r²SCAN single point with band energies, 2 runs (40 atoms, 36 k-points): 8 s (bands at 15 k-points) and 19 s (bands at 89 k-points) on 16 vCPUs.", "r²SCAN+SOC single point with band energies (40 atoms, 36 k-points, with a search for the band edges over many further k-points): 18 s on 16 vCPUs (Intel Xeon).", "Together these used 19 vCPU-minutes.", "Of these, the runs added for a study of the band edges with spin–orbit coupling (methods run: r²SCAN, r²SCAN+SOC) used 15 vCPU-minutes.", "A calculation may also rest on runs that weren't added for it."]}}